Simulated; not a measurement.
{"film": "amorphous In–Ga–Zn oxide (In:Ga:Zn = 2:2:1)", "defect": "none", "method": "Plane-wave PAW DFT in VASP 6.6.1, with the potentials In_d, Ga_d_GW, Zn, O and H, at 450 eV, in a periodic amorphous cell of about 72 metal atoms, made self-consistent at the one k-point (¼, ¼, ¼). Each run begins with a rough one in PBEsol, which in a charged cell gives a BRMIX warning, as it starts from neutral atoms. Every run is a single point at a structure that r²SCAN relaxed in our DFT code, in a cell that a learned potential had quenched. The O K edge is the absorption of X-rays by one O's 1s electron, in the dipole approximation, as the mean of three polarisations. The cell is made self-consistent, without spin, with a whole 1s electron or half of one taken from that O and from the cell, in the meta-GGA r²SCAN or LAK. With that density held, the empty levels are found at four special k-points. A line's energy is its level, plus the cost in total energy of the whole hole in the same functional, plus one constant for each method, which puts crystalline ZnO's highest peak at 537.6 eV, the median of seven published spectra, which span 1.1 eV. Lines are Gaussians, 1 eV wide at half height, and there are no vibrations or excitations of a second electron. Everything is for 528 to 548 eV. The edge is where the cross-section first reaches 0.25 Mb, the mean energy is weighted by it, and a peak is a maximum that stands out by 3% of the highest. An initial-state shift is the depth of r²SCAN's 1s level with no hole, less the mean in the perfect cell. The O were drawn at random. In, Ga and Zn count as bonded to O within 2.65, 2.35 and 2.5 Å, and to H within 2.45, 2.2 and 2.25, and H to O within 1.3.", "film's_making": "The film is modelled by 8 cubic, periodic and stoichiometric cells of 168 atoms, with no surface and no hydrogen of their own. A learned potential cooled each from a melt, at 10 K/ps from 1,900 to 700 K, at no pressure. r²SCAN relaxed the cells to zero pressure, though a cube keeps a shear stress of about 1 GPa, and aged them: it put a vacancy (neutral, and +2) or a proton at each O, or a hydride beside each metal atom, relaxed, undid that and relaxed again, and kept any form that was over 0.04 eV lower with no O–O or metal–metal bond. A wider search can still find lower ones. A sputtered or ALD film isn't made so, and its structure may differ.", "known_errors": "At three sites in r²SCAN with a whole hole, a 3×3×3 mesh in place of the four k-points changed the cross-section by 1% on average, and moved the edge and peaks by at most 0.1 eV, though a faint peak can come or go. No larger cell was tried, and no second code has repeated a spectrum.", "lab_check": "Six measured peaks of crystalline β-Ga₂O₃, In₂O₃ and Mg(OH)₂ were compared with our nearest ones. On the scale that we had fixed beforehand, from the highest peaks of ZnO and MgO, r²SCAN's with a whole hole were 1.0 eV off on average, or 30% of the peaks' spacing, which misses our bar of 15%. That matched different peaks of MgO, so after seeing the spectra we set the scale here on ZnO alone. On it the miss is 0.5 eV (15%) with a whole hole in either functional, which is no fresh test. Half a hole does as well on the oxides, but gives no separate first peak in the hydroxide. The heights weren't checked, and we found no measured spectrum of a film like these or of a defect.", "series": "O K edges: perfect cells of amorphous In–Ga–Zn oxide (In:Ga:Zn = 2:2:1)", "cell": {"name": "cell 4", "atoms": "In28 Ga28 Zn14 O98", "side_Å": 13.07, "film's_density_g/cm³": 5.88}, "atoms": [{"O": "atom 78", "neighbours_(and_how_many_O_each_metal_has)": "Ga at 1.88 Å (4 O), Zn at 1.96 Å (4 O), In at 2.06 Å (6 O)", "initial-state_shift_in_r²SCAN_eV": -0.79, "cross-section_in_Mb_at_every_0.5_eV_from_528_eV": {"r²SCAN, whole hole": "0.00 0.00 0.00 0.00 0.01 0.04 0.11 0.24 0.39 0.47 0.59 0.73 0.83 0.93 0.88 0.77 0.78 0.84 0.79 0.71 0.72 0.68 0.64 0.65 0.64 0.60 0.53 0.48 0.46 0.43 0.39 0.34 0.29 0.29 0.33 0.36 0.36 0.33 0.32 0.31 0.29"}, "peaks_in_eV_(and_Mb)": {"r²SCAN, whole hole": "534.6 (0.93), 536.6 (0.84), 545.8 (0.37)", "r²SCAN, half a hole": "536.8 (0.99), 539.9 (0.87), 545.2 (0.44)", "LAK, whole hole": "534.5 (0.94), 536.4 (0.80), 539.6 (0.64), 545.7 (0.36)"}, "edge_eV": {"r²SCAN, whole hole": 531.52, "r²SCAN, half a hole": 531.48, "LAK, whole hole": 531.44}, "mean_energy_eV": {"r²SCAN, whole hole": 538.46, "r²SCAN, half a hole": 538.8, "LAK, whole hole": 538.41}}, {"O": "atom 72", "neighbours_(and_how_many_O_each_metal_has)": "Ga at 1.85 Å (4 O), Ga at 1.85 Å (4 O), In at 2.15 Å (5 O)", "initial-state_shift_in_r²SCAN_eV": 0.15, "cross-section_in_Mb_at_every_0.5_eV_from_528_eV": {"r²SCAN, whole hole": "0.00 0.00 0.00 0.00 0.00 0.00 0.01 0.03 0.10 0.24 0.42 0.72 1.01 1.02 0.95 0.90 0.85 0.83 0.89 0.92 0.86 0.73 0.64 0.69 0.72 0.67 0.55 0.46 0.40 0.33 0.28 0.30 0.31 0.30 0.31 0.33 0.37 0.42 0.42 0.38 0.36"}, "peaks_in_eV_(and_Mb)": {"r²SCAN, whole hole": "534.2 (1.05), 537.4 (0.92), 539.9 (0.72), 546.7 (0.43)", "r²SCAN, half a hole": "534.8 (0.96), 537.7 (1.02), 539.8 (1.02), 546.4 (0.51)", "LAK, whole hole": "534.1 (1.01), 539.9 (0.69), 546.6 (0.41)"}, "edge_eV": {"r²SCAN, whole hole": 532.53, "r²SCAN, half a hole": 532.72, "LAK, whole hole": 532.43}, "mean_energy_eV": {"r²SCAN, whole hole": 538.78, "r²SCAN, half a hole": 539.2, "LAK, whole hole": 538.71}}, {"O": "atom 162", "neighbours_(and_how_many_O_each_metal_has)": "Ga at 1.84 Å (4 O), In at 2.11 Å (5 O), In at 2.16 Å (5 O)", "initial-state_shift_in_r²SCAN_eV": -0.11, "cross-section_in_Mb_at_every_0.5_eV_from_528_eV": {"r²SCAN, whole hole": "0.00 0.00 0.00 0.00 0.00 0.01 0.04 0.13 0.36 0.66 0.78 0.77 0.80 0.84 0.83 0.72 0.73 0.92 0.96 0.82 0.72 0.66 0.59 0.56 0.53 0.48 0.42 0.36 0.36 0.38 0.37 0.35 0.34 0.37 0.38 0.37 0.37 0.37 0.36 0.37 0.38"}, "peaks_in_eV_(and_Mb)": {"r²SCAN, whole hole": "534.7 (0.85), 536.8 (0.97)", "r²SCAN, half a hole": "534.6 (0.90), 537.0 (1.08)", "LAK, whole hole": "534.6 (0.89), 536.7 (0.89)"}, "edge_eV": {"r²SCAN, whole hole": 531.81, "r²SCAN, half a hole": 531.68, "LAK, whole hole": 531.74}, "mean_energy_eV": {"r²SCAN, whole hole": 538.51, "r²SCAN, half a hole": 538.79, "LAK, whole hole": 538.5}}, {"O": "atom 121", "neighbours_(and_how_many_O_each_metal_has)": "Ga at 1.81 Å (4 O), In at 2.01 Å (5 O), Zn at 2.07 Å (4 O)", "initial-state_shift_in_r²SCAN_eV": -0.17, "cross-section_in_Mb_at_every_0.5_eV_from_528_eV": {"r²SCAN, whole hole": "0.00 0.00 0.00 0.00 0.01 0.06 0.17 0.30 0.44 0.50 0.55 0.68 0.79 0.82 0.87 0.88 0.78 0.69 0.67 0.73 0.72 0.65 0.62 0.60 0.55 0.51 0.50 0.47 0.44 0.42 0.36 0.35 0.36 0.35 0.33 0.35 0.36 0.34 0.34 0.38 0.42"}, "peaks_in_eV_(and_Mb)": {"r²SCAN, whole hole": "535.3 (0.89), 537.7 (0.74)", "r²SCAN, half a hole": "535.3 (0.96), 537.5 (0.91)", "LAK, whole hole": "535.2 (0.84), 537.6 (0.71)"}, "edge_eV": {"r²SCAN, whole hole": 531.32, "r²SCAN, half a hole": 531.34, "LAK, whole hole": 531.22}, "mean_energy_eV": {"r²SCAN, whole hole": 538.53, "r²SCAN, half a hole": 538.81, "LAK, whole hole": 538.47}}, {"O": "atom 118", "neighbours_(and_how_many_O_each_metal_has)": "Zn at 1.98 Å (4 O), In at 2.11 Å (5 O), Zn at 2.12 Å (5 O), In at 2.27 Å (6 O)", "initial-state_shift_in_r²SCAN_eV": -0.51, "cross-section_in_Mb_at_every_0.5_eV_from_528_eV": {"r²SCAN, whole hole": "0.00 0.00 0.00 0.00 0.01 0.05 0.14 0.29 0.49 0.72 0.82 0.83 0.89 0.87 0.72 0.63 0.57 0.62 0.72 0.75 0.74 0.70 0.59 0.48 0.45 0.47 0.44 0.41 0.44 0.53 0.56 0.52 0.49 0.44 0.40 0.38 0.37 0.38 0.40 0.40 0.38"}, "peaks_in_eV_(and_Mb)": {"r²SCAN, whole hole": "534.2 (0.91), 537.4 (0.75), 542.9 (0.56)", "r²SCAN, half a hole": "534.0 (0.94), 538.0 (0.96), 543.0 (0.66), 547.0 (0.48)", "LAK, whole hole": "534.1 (0.89), 537.6 (0.71), 542.9 (0.54)"}, "edge_eV": {"r²SCAN, whole hole": 531.38, "r²SCAN, half a hole": 531.33, "LAK, whole hole": 531.31}, "mean_energy_eV": {"r²SCAN, whole hole": 538.63, "r²SCAN, half a hole": 538.8, "LAK, whole hole": 538.59}}, {"O": "atom 148", "neighbours_(and_how_many_O_each_metal_has)": "Zn at 1.94 Å (4 O), Ga at 1.98 Å (5 O), Ga at 2.00 Å (5 O), In at 2.36 Å (6 O)", "initial-state_shift_in_r²SCAN_eV": 0.39, "cross-section_in_Mb_at_every_0.5_eV_from_528_eV": {"r²SCAN, whole hole": "0.00 0.00 0.00 0.00 0.00 0.00 0.01 0.02 0.07 0.18 0.31 0.49 0.84 1.48 1.78 1.46 1.10 1.01 0.97 0.73 0.51 0.46 0.45 0.47 0.48 0.45 0.42 0.43 0.42 0.39 0.38 0.36 0.35 0.34 0.32 0.30 0.28 0.29 0.33 0.38 0.41"}, "peaks_in_eV_(and_Mb)": {"r²SCAN, whole hole": "534.9 (1.78)", "r²SCAN, half a hole": "535.3 (1.54), 536.6 (1.47)", "LAK, whole hole": "534.8 (1.71)"}, "edge_eV": {"r²SCAN, whole hole": 532.8, "r²SCAN, half a hole": 532.89, "LAK, whole hole": 532.76}, "mean_energy_eV": {"r²SCAN, whole hole": 538.43, "r²SCAN, half a hole": 538.77, "LAK, whole hole": 538.41}}, {"O": "atom 137", "neighbours_(and_how_many_O_each_metal_has)": "Ga at 1.92 Å (5 O), In at 2.05 Å (5 O), In at 2.12 Å (6 O)", "initial-state_shift_in_r²SCAN_eV": -0.49, "cross-section_in_Mb_at_every_0.5_eV_from_528_eV": {"r²SCAN, whole hole": "0.00 0.00 0.00 0.00 0.02 0.06 0.13 0.24 0.38 0.53 0.75 0.99 1.09 0.96 0.72 0.59 0.56 0.52 0.47 0.44 0.48 0.55 0.61 0.69 0.73 0.66 0.65 0.72 0.66 0.52 0.43 0.37 0.32 0.30 0.33 0.36 0.38 0.36 0.34 0.36 0.37"}, "peaks_in_eV_(and_Mb)": {"r²SCAN, whole hole": "533.9 (1.09), 539.9 (0.74), 541.5 (0.72), 546.0 (0.38)", "r²SCAN, half a hole": "534.2 (1.13), 539.7 (0.79), 541.5 (0.93), 545.6 (0.43)", "LAK, whole hole": "533.9 (1.09), 539.9 (0.69), 541.6 (0.67), 545.8 (0.38)"}, "edge_eV": {"r²SCAN, whole hole": 531.52, "r²SCAN, half a hole": 531.41, "LAK, whole hole": 531.51}, "mean_energy_eV": {"r²SCAN, whole hole": 538.64, "r²SCAN, half a hole": 538.85, "LAK, whole hole": 538.63}}, {"O": "atom 146", "neighbours_(and_how_many_O_each_metal_has)": "Ga at 1.80 Å (4 O), Zn at 2.06 Å (5 O), In at 2.09 Å (6 O)", "initial-state_shift_in_r²SCAN_eV": -0.8, "cross-section_in_Mb_at_every_0.5_eV_from_528_eV": {"r²SCAN, whole hole": "0.00 0.00 0.00 0.00 0.01 0.05 0.11 0.21 0.36 0.52 0.70 0.90 1.01 0.84 0.61 0.56 0.54 0.48 0.49 0.55 0.69 0.86 0.97 0.99 0.88 0.75 0.65 0.54 0.46 0.42 0.36 0.31 0.35 0.41 0.39 0.35 0.33 0.32 0.33 0.33 0.32"}, "peaks_in_eV_(and_Mb)": {"r²SCAN, whole hole": "533.9 (1.01), 539.3 (1.00), 544.6 (0.41)", "r²SCAN, half a hole": "534.1 (1.03), 539.6 (1.21), 544.3 (0.52)", "LAK, whole hole": "533.8 (0.99), 539.3 (0.98), 544.5 (0.40)"}, "edge_eV": {"r²SCAN, whole hole": 531.63, "r²SCAN, half a hole": 531.72, "LAK, whole hole": 531.55}, "mean_energy_eV": {"r²SCAN, whole hole": 538.69, "r²SCAN, half a hole": 539.06, "LAK, whole hole": 538.64}}], "mean_spectrum_of_those_atoms": {"cross-section_in_Mb_at_every_0.5_eV_from_528_eV": {"r²SCAN, whole hole": "0.00 0.00 0.00 0.00 0.01 0.03 0.09 0.18 0.32 0.48 0.61 0.76 0.91 0.97 0.92 0.81 0.74 0.74 0.74 0.71 0.68 0.66 0.64 0.64 0.62 0.57 0.52 0.48 0.46 0.43 0.39 0.36 0.35 0.35 0.35 0.35 0.35 0.35 0.36 0.36 0.37", "r²SCAN, half a hole": "0.00 0.00 0.00 0.01 0.02 0.06 0.11 0.20 0.32 0.45 0.56 0.70 0.84 0.93 0.94 0.89 0.85 0.89 0.90 0.86 0.83 0.79 0.80 0.83 0.81 0.75 0.68 0.64 0.60 0.54 0.49 0.45 0.44 0.43 0.42 0.41 0.41 0.41 0.41 0.41 0.41", "LAK, whole hole": "0.00 0.00 0.00 0.00 0.01 0.04 0.10 0.20 0.34 0.49 0.63 0.78 0.91 0.96 0.89 0.78 0.72 0.72 0.70 0.66 0.64 0.62 0.61 0.62 0.60 0.55 0.50 0.47 0.44 0.42 0.38 0.36 0.35 0.35 0.34 0.35 0.35 0.35 0.35 0.36 0.36"}, "peaks_in_eV_(and_Mb)": {"r²SCAN, whole hole": "534.5 (0.97)", "r²SCAN, half a hole": "534.8 (0.95), 536.8 (0.90), 539.6 (0.83)", "LAK, whole hole": "534.4 (0.96)"}, "edge_eV": {"r²SCAN, whole hole": 531.75, "r²SCAN, half a hole": 531.7, "LAK, whole hole": 531.69}, "mean_energy_eV": {"r²SCAN, whole hole": 538.59, "r²SCAN, half a hole": 538.88, "LAK, whole hole": 538.54}}, "run_times": ["r²SCAN ground state, with core levels and field gradients, in VASP (168 atoms): 670 s on 16 vCPUs (AMD EPYC).", "r²SCAN single point with a core hole, and its absorption at that density, in VASP, 8 runs (168 atoms): 1,964 to 3,362 s each on 16 vCPUs (AMD EPYC, Intel Xeon).", "r²SCAN single point with half a core hole, and its absorption at that density, in VASP, 8 runs (168 atoms): 1,506 to 2,504 s each on 16 vCPUs (AMD EPYC, Intel Xeon).", "LAK single point with a core hole, and its absorption at that density, in VASP, 8 runs (168 atoms): 1,639 to 3,412 s each on 16 vCPUs (AMD EPYC, Intel Xeon).", "LAK ground state, with core levels and field gradients, in VASP (168 atoms): 785 s on 16 vCPUs (AMD EPYC)."]}